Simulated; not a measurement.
{"material": "amorphous Si₅₂Al₃₆B₁₂ oxide", "nominal_atomic_percent": {"Al": 13.04, "B": 4.35, "O": 63.77, "Si": 18.84}, "how_its_cells_were_made": "The learned potential PET-MAD-S 1.6 cooled 6 melts of about 101 atoms (starting temperature 4300 to 4500 K) at 120 K/ps, with its pressure corrected to DFT's, to 45% of their starting temperature, and then to 300 K in a few ps. VASP, in r²SCAN+rVV10 without spin, then relaxed each glass's atoms and volume at 0 K. Springs kept the hot anions from pairing. So fast a quench leaves more disorder than a real glass has, and the composition may really crystallise or unmix.", "caution": "Some of these results are doubtful; see the notes after them.", "cell": "Number 5 of 6. One cell's values scatter about the glass's.", "atoms_in_the_cell": {"Al": 14, "B": 4, "O": 65, "Si": 19}, "structure": {"method": "A learned potential's quench, last relaxed in r²SCAN+rVV10 by our DFT code.", "cubic_cell_side_angstrom": 11.141, "positions_angstrom": {"Al": [[7.42, 2.31, 2.15], [2.69, 4.82, 10.81], [9.4, 6.67, 1.74], [9.64, 0.55, 6.64], [7.72, 1.73, 4.83], [5.89, 10.93, 2.57], [1.53, 7.03, 1.66], [7.99, 8.68, 2.75], [6.94, 5.6, 1.61], [11.02, 0.4, 9.63], [1.05, 2.41, 3.36], [3.46, 4.09, 4.91], [9.51, 4.05, 3.4], [9.74, 9.46, 0.42]], "B": [[1.56, 2.6, 6.19], [3.19, 0.94, 2.3], [2.89, 7.35, 10.14], [5.58, 8.95, 4.5]], "O": [[10.08, 4.43, 4.96], [4.01, 3.59, 3.31], [6.68, 2.77, 5.68], [4.18, 0.19, 2.29], [6.46, 10.95, 0.94], [1.18, 6.42, 6.99], [2.33, 6.65, 0.11], [2.0, 10.51, 4.43], [8.46, 6.08, 9.25], [4.86, 8.01, 1.41], [2.89, 6.86, 2.7], [8.65, 5.1, 2.26], [3.88, 0.71, 8.76], [11.09, 6.17, 9.35], [10.98, 10.26, 10.75], [0.58, 7.2, 4.56], [9.93, 4.14, 0.16], [2.7, 8.19, 5.64], [0.07, 1.08, 3.77], [7.62, 7.25, 1.83], [4.51, 3.99, 6.27], [0.58, 8.4, 2.17], [10.26, 1.88, 10.04], [1.44, 3.95, 0.45], [8.32, 2.1, 0.71], [2.92, 10.42, 6.87], [1.31, 0.46, 8.75], [10.65, 9.67, 4.27], [5.72, 2.41, 8.1], [6.34, 0.23, 9.53], [4.02, 4.29, 0.65], [0.04, 5.93, 1.6], [2.21, 1.73, 2.22], [8.13, 3.46, 9.58], [9.26, 2.17, 6.11], [9.67, 7.55, 0.09], [2.35, 5.09, 9.12], [9.75, 8.36, 8.79], [0.44, 3.09, 6.76], [5.1, 7.68, 4.09], [9.7, 11.03, 8.3], [6.26, 8.81, 10.5], [6.46, 8.93, 5.64], [4.5, 9.92, 4.67], [0.07, 0.11, 6.16], [2.65, 5.59, 5.02], [6.24, 6.11, 0.05], [1.92, 2.97, 4.85], [8.51, 2.66, 3.51], [2.47, 1.84, 6.81], [6.33, 3.71, 1.81], [9.49, 7.62, 3.29], [4.22, 7.45, 10.06], [5.3, 5.72, 2.53], [8.38, 10.02, 10.31], [6.51, 9.48, 3.35], [5.77, 0.02, 7.0], [8.91, 9.77, 1.85], [9.46, 4.42, 7.53], [7.67, 9.51, 7.76], [6.82, 4.66, 7.59], [11.06, 3.55, 2.54], [2.08, 7.68, 9.11], [8.08, 0.05, 5.76], [6.69, 1.14, 3.32]], "Si": [[4.76, 4.2, 2.05], [0.07, 4.35, 1.08], [10.97, 8.26, 3.6], [1.83, 6.83, 5.55], [6.75, 10.32, 10.67], [8.89, 9.7, 8.76], [3.07, 9.74, 5.42], [8.17, 4.65, 8.49], [4.46, 7.15, 2.73], [5.9, 3.48, 6.87], [9.74, 6.98, 9.65], [2.57, 0.54, 7.82], [1.39, 6.28, 8.58], [10.09, 3.59, 6.32], [9.14, 2.81, 10.68], [5.42, 0.87, 8.35], [6.93, 10.18, 6.49], [5.48, 7.52, 11.1], [0.44, 10.94, 4.64]]}}, "density": {"method": "The volume that VASP's r²SCAN+rVV10 gave after the learned potential's quench.", "known_error": "It was 4% from the measured density (root mean square) in 45 oxide glasses and dense films.", "g_per_cm3": 2.4}, "thermal_conductivity": {"method": "Calculated by the harmonic theory of Allen and Feldman, in r²SCAN+rVV10 without spin, by our plane-wave PAW DFT code. That relaxed the cell's atoms again at its volume, to 0.003 eV/Å, and found its force constants by perturbation theory, at 500 eV and Γ. They were interpolated to 4×4×4 wavevectors, with the long-ranged forces of the Born charges. A mode's diffusivity sums its couplings to the others by the heat flux, and we gave that sum's delta function a Gaussian's standard deviation of 1.5 meV, which is four spacings of the lower half of the modes. The modes have Bose–Einstein statistics, and the structure is frozen at every temperature. Anharmonicity, the long free paths of sound waves, any electrons' heat and a film's interfaces are left out.", "known_error": "It usually reads low, and it failed its check on films. For about 55 bulk oxide glasses at room temperature, it gave a median 0.8 of the measured value, and 0.65 to 1.1 for eight in ten. About a quarter of those were measured as diffusivities, which we multiplied by our own heat capacities. For 19 oxide and nitride films the median was 0.8 too, but that range was 0.5 to 1.6, and it predicted the changes between one laboratory's films no better than assuming none. In–Zn and In–Ga–Zn oxides read 0.45 to 0.75, and no oxide of Hf or Zr could be checked. Other temperatures are nearly unchecked, and the cold values can be much lower still, as Si₃N₄'s was at 100 K.", "at_300_k_w_per_m_k": 0.98, "along_x_y_and_z_at_300_k_w_per_m_k": [1.02, 0.918, 1.0], "by_temperature_w_per_m_k": {"100 K": 0.457, "150 K": 0.658, "200 K": 0.801, "250 K": 0.904, "300 K": 0.98, "400 K": 1.08, "500 K": 1.15, "600 K": 1.19}}, "dielectric_response": {"method": "Perturbation theory in r²SCAN+rVV10 by our DFT code, on a shifted 2×2×2 mesh, with the ions' part from the harmonic modes at Γ. One soft mode can dominate that part in a cell.", "known_error": "These weren't themselves checked against measurements. In 356 oxide cells both constants were a median 2% above those of a method in VASP, whose static constant erred by about 25% against measured oxides. That one was 1.6 to 1.8 times too high for five of nine films with much La or Zr, and only 0.4 to 0.6 of the four highest measured constants, those of Nb₂O₅, SrTa₂O₆, LaLuO₃ and a bismuth borate.", "electronic_dielectric_constant": 2.3, "static_dielectric_constant": 4.74, "mean_born_charges_e": {"Al": 2.68, "B": 2.18, "O": -1.65, "Si": 3.2}}, "notes_on_the_results": {"caution": ["In this cell, as last relaxed in r²SCAN+rVV10 by our DFT code, boron has only two neighbours within 2 Å at 1 of 4 sites. The learned potential's fast quench often leaves such atoms, which a real glass needn't have. In r²SCAN+rVV10, cells with them typically have a harmonic mode at 1,800 to 2,100 cm⁻¹, which cells without them lack."]}, "run_times": ["r²SCAN+rVV10 relaxation, perturbation theory with a field and Allen–Feldman sums in our DFT code (102 atoms): 402 s on 16 vCPUs (AMD EPYC)."]}